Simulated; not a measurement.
{"formula": "C20H22N8Pd", "space_group": "P-1", "property": "refractive index and optical absorption", "method": {"name": "r²SCAN+rVV10 by independent particles, moved to HSE06's gap, without excitons, local fields, phonons or spin–orbit coupling", "program": "dft", "known_error": "In our tests on three crystals of molecules or rare-gas atoms the refractive index was 6 to 9% too high, partly because their relaxed cells are denser than the measured ones."}, "notes": ["The onsets rest on HSE06's gap, which is too narrow in such crystals, and leave out excitons, which lower a real edge and so take back much of that error, or reverse it. In our two tests, that gap lay 0.3 and 0.4 eV above the measured edge of absorption.", "Coordinates of k are in the reciprocal axes of the conventional cell.", "The remaining notes are on the crystal's structure and ground state.", "In a crystal of molecules, the gap in r²SCAN+rVV10 was typically 35 to 45% narrower than by G₀W₀ in our tests."], "structure": {"cell": {"a": 5.494, "b": 8.287, "c": 10.631, "alpha": 88.56, "beta": 78.82, "gamma": 75.45}, "sites": [["Pd", "1a", 0, 0, 0], ["C", "2i", 0.0063, 0.4078, 0.7404], ["C", "2i", 0.0426, 0.7339, 0.199], ["C", "2i", 0.1647, 0.4894, 0.7863], ["C", "2i", 0.2153, 0.285, 0.9478], ["C", "2i", 0.2722, 0.427, 0.8905], ["C", "2i", 0.3039, 0.2089, 0.0594], ["C", "2i", 0.3218, 0.7536, 0.4779], ["C", "2i", 0.3866, 0.8859, 0.6761], ["C", "2i", 0.4638, 0.128, 0.2198], ["C", "2i", 0.4945, 0.2454, 0.432], ["N", "2i", 0.0591, 0.2066, 0.9025], ["N", "2i", 0.2241, 0.0733, 0.1018], ["N", "2i", 0.3255, 0.0198, 0.205], ["N", "2i", 0.4554, 0.2487, 0.1314], ["H", "2i", 0.0822, 0.5464, 0.3404], ["H", "2i", 0.1652, 0.8032, 0.2299], ["H", "2i", 0.1508, 0.7176, 0.5288], ["H", "2i", 0.2028, 0.6024, 0.743], ["H", "2i", 0.1929, 0.8754, 0.718], ["H", "2i", 0.2584, 0.8767, 0.4385], ["H", "2i", 0.3157, 0.2213, 0.485], ["H", "2i", 0.3659, 1.0106, 0.6367], ["H", "2i", 0.3945, 0.4901, 0.9276], ["H", "2i", 0.412, 0.6666, 0.397], ["H", "2i", 0.4415, 0.3684, 0.3901]], "relaxed_in": "r²SCAN+rVV10", "starting_structure": "a measured one from the Crystallography Open Database"}, "values": {"refractive_index_at_long_wavelengths": 1.86, "electronic_permittivity": 3.45, "refractive_index_at_589_nm": 1.93, "refractive_index_at_589_nm_by_polarisation": {"at 55° from a": 1.57, "at 39° from a": 2.0, "at 35° from c": 2.16}, "birefringence_at_long_wavelengths": 0.493, "birefringence_at_589_nm": 0.586, "abbe_number": 15, "onset_of_direct_absorption_at_1_per_μm_eV": 3.2, "onset_above_band_gap_eV": 0.04, "onset_of_direct_absorption_at_10_per_μm_eV": 3.45, "direct_absorption_at_589_nm_per_μm": 0, "efficiency_of_an_ideal_solar_cell_0.5_μm_thick_by_direct_absorption_percent": 2.7}, "ground_state": {"method": "r²SCAN+rVV10", "program": "dft", "energy_above_hull_meV_per_atom": 176, "magnetic_order": "none"}, "notes_on_the_results": {"notes": ["Every transition is moved up by 0.88 eV, which makes the least direct gap 3.20 eV, as in HSE06. The band gap in HSE06 is 3.15 eV, and without phonons nothing is absorbed between the two.", "The transition across r²SCAN+rVV10's least direct gap, at the zone-boundary point k = (0.5, 0, 0.5), is weak: its Kane energy 2|p|²/m is 0.31 eV, as a mean over polarisations. The first transition at that point whose mean Kane energy is 1 eV or more lies 1.29 eV higher.", "Some polarisation reaches 1 per μm at 3.20 eV, and at 3.76 eV all of them do, a spread of 0.56 eV. The first polarisation lies at 33° from b and the last at 35° from a, 38° apart.", "Up to 10 eV, the mean ε₂, smoothed by 0.1 eV, has 5 peaks, of which the lowest in energy and the most prominent are 0.78 at 3.5 eV, 5.1 at 4.5 eV, 3.2 at 6.0 eV and 4.1 at 6.7 eV.", "Sunlight (AM1.5G) offers 1.2 mA/cm² above the band gap of 3.15 eV, of which a film 500 nm thick on a mirror, with no reflection at its front, absorbs 1.0. With only the radiative loss of a perfect absorber with that gap, a film's efficiency would be 2.7%.", "The remaining notes are on the crystal's structure and ground state.", "Its volume ends 5% smaller than in the measured structure from which it began. The calculation leaves out thermal and zero-point expansion."]}, "run_times": {"this_property": ["HSE06 single point with band energies (51 atoms, 30 k-points, bands at 7 k-points): 26 s on 32 vCPUs (AMD EPYC).", "r²SCAN+rVV10 single point with independent-particle optics (51 atoms, 40 k-points, 202 bands, k·p interpolation between the k-points): 40 s on 16 vCPUs (AMD EPYC).", "r²SCAN+rVV10 single point with independent-particle optics (51 atoms, 40 k-points, 1 k-point for the optics, 70 empty bands): 25 s on 16 vCPUs (AMD EPYC).", "Together these used 31 vCPU-minutes."]}}